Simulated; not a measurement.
{"formula": "NbGe", "space_group": "P2_13", "property": "relaxed structure and formation energy", "method": {"name": "r²SCAN", "program": "dft", "known_error": "On alloys and other crystals with few anions or none in our tests, it missed measured formation enthalpies by 0.05 eV per atom and volumes by 1.5% on average. Its competing phases and elements may have used one too. Put on one zero, their energies agreed within 0.13 meV per atom in nine of ten, but about one magnetic run in fifty ended in another state."}, "notes": ["A learned potential took the relaxation's first steps, and DFT finished it. No distortion of lower symmetry was looked for, except any that an order of spins or orbitals brings, so the crystal may be unstable against one.", "The hull is built from a list of measured and predicted phases of these elements, in the same method. Most of those were relaxed by a learned potential and then loosely by DFT, which in a few left the potential's cell as it was.", "In our tests the cohesive energies of 22 transition metals missed by 0.4 eV per atom on average, and a compound carries its elements' errors in proportion.", "The states at the Fermi level are averaged over about 0.1 eV.", "The formation energy is relative to bcc Nb and diamond Ge.", "Our list of phases has no other structure of this formula, so none was compared."], "values": {"formation_energy_eV_per_atom": -0.389, "energy_above_hull_meV_per_atom": 69, "cohesive_energy_eV_per_atom": 5.54, "band_gap_eV": 0.0, "states_at_fermi_level_per_eV_per_atom": 0.38, "unenhanced_sommerfeld_coefficient_mJ_per_K2_per_mol_of_atoms": 0.9, "density_g_per_cm3": 8.12, "volume_Å3_per_atom": 16.93, "magnetic_order": "none", "dimensions_of_bonding": 3, "is_polar": false, "nearest_neighbours_Å": {"Nb–Ge": 2.6}, "neighbours": {"Nb": "7 Ge (1 at 2.60, 3 at 2.71 and 3 at 2.85 Å) and 6 Nb at 3.15 Å", "Ge": "7 Nb (1 at 2.60, 3 at 2.71 and 3 at 2.85 Å)"}, "shortest_distances_of_other_pairs_Å": {"Ge–Ge": 3.17}, "lowest_mixture_of_other_formulas": [{"formula": "Nb5Ge3", "space_group": "I4/mcm", "share_of_atoms": 0.571, "formation_energy_eV_per_atom": -0.555, "structure_is_from": "Alexandria"}, {"formula": "NbGe2", "space_group": "P6_222", "share_of_atoms": 0.429, "formation_energy_eV_per_atom": -0.329, "structure_is_from": "the Materials Project"}], "energy_above_that_mixture_meV_per_atom": 69}, "structure": {"cell": {"a": 5.136}, "sites": [["Nb", "4a", 0.111, 0.111, 0.111], ["Ge", "4a", 0.4033, 0.4033, 0.4033]], "relaxed_in": "r²SCAN", "before_relaxation": {"source": "a calculated one from the Alexandria database", "space_group": "P2_13", "cell": {"a": 5.164}, "sites": [["Nb", "4a", 0.1108, 0.1108, 0.1108], ["Ge", "4a", 0.4031, 0.4031, 0.4031]]}}, "notes_on_the_results": {"notes": ["The relaxed crystal is itself among the listed phases, one from Alexandria.", "No lower state came from starting with parallel spins."]}, "run_times": {"relaxation_and_ground_state": ["The learned potential PET-MAD, first guess at the structure, which DFT may not use (8 atoms): 12 s on 4 vCPUs (AMD EPYC).", "r²SCAN single point, 5 runs (8 atoms): from 6 s (250 k-points, light settings) to 12 s (686 k-points) on 4 vCPUs (AMD EPYC), summing to 41 s.", "r²SCAN relaxation (8 atoms, 250 k-points, 5 steps): 11 s on 4 vCPUs (AMD EPYC).", "r²SCAN single point with band energies (8 atoms, 432 k-points, bands at 100 k-points): 18 s on 4 vCPUs (AMD EPYC).", "Together these used 5.5 vCPU-minutes."]}}